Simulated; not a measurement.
{"conductor": "NbSi2 (C40)", "space_group": "P6_222 (180)", "shape": "a free-standing (0001) film", "atoms_in_the_bare_cut's_repeat": "Nb10Si20", "nominal_thickness_nm_at_r²SCAN's_lattice": 2.2, "series": ["The (0001) films of NbSi2 (C40)"], "about": "The ballistic conductance counts the channels that are open along the current, with the atoms at rest. It's the most that this perfect periodic structure could pass, with ideal contacts, and isn't a resistivity: a real line conducts far less once it's longer than a mean free path, and roughness can scatter its surface's states most.", "method": "Plane-wave PAW DFT in VASP, in r²SCAN, PBEsol, RPBE and PBEsol+SOC, at 450 eV, with the datasets Si and Nb_pv, about 15 Å of vacuum and no dipole correction. The structure is r²SCAN's, and in PBEsol and RPBE it's scaled evenly to that method's own bulk volume, without being relaxed again. PBEsol+SOC adds spin–orbit coupling to PBEsol's converged potential, without further self-consistency. The self-consistent run, which gives the work function, has a Gaussian smearing of 0.06 eV, and k-points that span 60 Å or more. In its fixed potential we took the bands and their slopes at 111 k-points in r²SCAN. Our own script then continued each level linearly across its cell of that mesh, found the chemical potential at 300 K, and averaged the number of open channels over the electrons' energies. The bulk's values are calculated likewise, along the same direction. The nominal thickness is that of a layer that holds the conductor's atoms at the bulk's mean volume for an atom. The excess energy is at 0 K, over as much of the bulk crystal as its atoms make. 1 fΩ m² is 10⁻¹⁵ Ω m², and one quantum is 77.5 µS.", "structure_found_by": "It's a flat cut through the crystal. It keeps r²SCAN's bulk lattice along its plane, in the shortest repeat. PBEsol relaxed all its atoms, both as cut and from a shaken start with no symmetry. The shaken one ended no lower, to within 9 meV, so r²SCAN then relaxed the other. Longer repeats and other packings weren't searched, so it needn't be the lowest form, and a real film might reconstruct or break up. r²SCAN's relaxation has 0.1 eV of smearing, and k-points that span 40 Å or more. With those it also tried a start with parallel moments and one with mixed signs. No moment of 0.1 μB stayed that lowers the cell by 3 meV, so the final runs start with no spin.", "tests": "Our sums gave free electrons' exact conductance within 1% in one, two and three dimensions, but they can miscount at a node or a small gap, usually upwards, unless the mesh there is very fine. Several metals' bulk conductances are within about 1% of those that a second code, our DFT code, gave by another method, and CoSi's and CuAl2's within 3%. A finer mesh moved most tested bulks' by at most about 1%. In seven films, of Cu, Ru, Mo, NiAl, MoP, CoSi and NbAs, a cutoff of 600 eV, 5 Å more vacuum, denser k-points or a finer mesh for the bands moved r²SCAN's conductance by at most 1.1%, its excess energy by 0.4% and its work function by 0.03 eV (0.7%). ", "lab_check": "The conductance hasn't been checked against measurements. The work functions missed our check, on 24 clean faces of ten elements, in films of 1.5 nm or more, against Derry, Kern and Worth's recommended values (as arXiv:1902.07811 quotes them). On average r²SCAN's were 0.28 eV (5.9%) off, PBEsol's 0.20 eV (4.2%) and RPBE's 0.41 eV (8.7%), mostly too low, where our mark was 5%. Their changes between faces were 38 to 43% off, against a mark of 35%, though about 89% had the right sign.", "results": {"r²SCAN": {"ballistic_conductance_along": {"[11-20]": {"in_quanta_of_2e2_over_h_per_nm_of_width": 10.1, "per_area_of_the_cross_section_per_fOhm_m2": 0.356, "the_bulk's_per_fOhm_m2": 0.358, "over_the_bulk's": 0.994, "quanta_with_the_chemical_potential_shifted_by_eV": {"-0.2": 10.5, "-0.1": 10.9, "+0.1": 9.9, "+0.2": 9.43}, "conductivity_over_the_bulk's_if_all_states_had_one_lifetime": 0.675}, "[10-10]": {"in_quanta_of_2e2_over_h_per_nm_of_width": 9.24, "per_area_of_the_cross_section_per_fOhm_m2": 0.326, "the_bulk's_per_fOhm_m2": 0.344, "over_the_bulk's": 0.947, "quanta_with_the_chemical_potential_shifted_by_eV": {"-0.2": 10.5, "-0.1": 10.6, "+0.1": 9.22, "+0.2": 8.98}, "conductivity_over_the_bulk's_if_all_states_had_one_lifetime": 0.66}}, "density_of_states_at_the_chemical_potential_per_eV_and_atom_of_the_conductor": 0.515, "the_bulk's_density_of_states": 0.327, "work_function_eV": 4.04, "excess_energy_eV_per_atom": 0.198, "excess_energy_per_nominal_surface_J_m2": 2.38}, "PBEsol": {"lengths_scaled_by": 0.9958, "ballistic_conductance_along": {"[11-20]": {"in_quanta_of_2e2_over_h_per_nm_of_width": 10.3, "per_area_of_the_cross_section_per_fOhm_m2": 0.365, "the_bulk's_per_fOhm_m2": 0.36, "over_the_bulk's": 1.01, "quanta_with_the_chemical_potential_shifted_by_eV": {"-0.2": 10.2, "-0.1": 10.8, "+0.1": 10.3, "+0.2": 9.71}, "conductivity_over_the_bulk's_if_all_states_had_one_lifetime": 0.697}, "[10-10]": {"in_quanta_of_2e2_over_h_per_nm_of_width": 9.64, "per_area_of_the_cross_section_per_fOhm_m2": 0.341, "the_bulk's_per_fOhm_m2": 0.349, "over_the_bulk's": 0.979, "quanta_with_the_chemical_potential_shifted_by_eV": {"-0.2": 10.2, "-0.1": 10.6, "+0.1": 9.6, "+0.2": 9.33}, "conductivity_over_the_bulk's_if_all_states_had_one_lifetime": 0.681}}, "density_of_states_at_the_chemical_potential_per_eV_and_atom_of_the_conductor": 0.552, "the_bulk's_density_of_states": 0.353, "work_function_eV": 4.09, "excess_energy_eV_per_atom": 0.207, "excess_energy_per_nominal_surface_J_m2": 2.51}, "RPBE": {"lengths_scaled_by": 1.0076, "ballistic_conductance_along": {"[11-20]": {"in_quanta_of_2e2_over_h_per_nm_of_width": 10.3, "per_area_of_the_cross_section_per_fOhm_m2": 0.362, "the_bulk's_per_fOhm_m2": 0.354, "over_the_bulk's": 1.02, "quanta_with_the_chemical_potential_shifted_by_eV": {"-0.2": 10.3, "-0.1": 11.0, "+0.1": 10.8, "+0.2": 9.79}, "conductivity_over_the_bulk's_if_all_states_had_one_lifetime": 0.69}, "[10-10]": {"in_quanta_of_2e2_over_h_per_nm_of_width": 9.55, "per_area_of_the_cross_section_per_fOhm_m2": 0.334, "the_bulk's_per_fOhm_m2": 0.342, "over_the_bulk's": 0.977, "quanta_with_the_chemical_potential_shifted_by_eV": {"-0.2": 10.3, "-0.1": 10.7, "+0.1": 10.2, "+0.2": 9.26}, "conductivity_over_the_bulk's_if_all_states_had_one_lifetime": 0.681}}, "density_of_states_at_the_chemical_potential_per_eV_and_atom_of_the_conductor": 0.59, "the_bulk's_density_of_states": 0.365, "work_function_eV": 3.93, "excess_energy_eV_per_atom": 0.178, "excess_energy_per_nominal_surface_J_m2": 2.1}, "PBEsol+SOC": {"lengths_scaled_by": 0.9958, "ballistic_conductance_along": {"[11-20]": {"in_quanta_of_2e2_over_h_per_nm_of_width": 10.3, "per_area_of_the_cross_section_per_fOhm_m2": 0.364, "the_bulk's_per_fOhm_m2": 0.36, "over_the_bulk's": 1.01, "quanta_with_the_chemical_potential_shifted_by_eV": {"-0.2": 9.99, "-0.1": 10.6, "+0.1": 10.3, "+0.2": 9.66}, "conductivity_over_the_bulk's_if_all_states_had_one_lifetime": 0.69}, "[10-10]": {"in_quanta_of_2e2_over_h_per_nm_of_width": 9.74, "per_area_of_the_cross_section_per_fOhm_m2": 0.345, "the_bulk's_per_fOhm_m2": 0.349, "over_the_bulk's": 0.988, "quanta_with_the_chemical_potential_shifted_by_eV": {"-0.2": 10.0, "-0.1": 10.5, "+0.1": 9.71, "+0.2": 9.33}, "conductivity_over_the_bulk's_if_all_states_had_one_lifetime": 0.681}}, "density_of_states_at_the_chemical_potential_per_eV_and_atom_of_the_conductor": 0.551, "the_bulk's_density_of_states": 0.354}}, "agreement_on_the_conductance_per_area": {"[11-20]": {"range_across_methods_as_percent_of_their_mean": 3, "it_is": "within 3% of the bulk's in at least one method"}, "[10-10]": {"range_across_methods_as_percent_of_their_mean": 6, "it_is": "within 3% of the bulk's in at least one method"}}, "inside_the_film": {"about": "In r²SCAN.", "layers": 10, "spacings_of_the_top_layers_in_the_bulk_and_here_A": [[2.196, 2.193], [2.196, 2.202], [2.196, 2.196]]}, "structure_in_r²SCAN": {"repeat_A": [[4.8062, 0.0, 0.0], [2.4031, 4.1623, 0.0]], "currents'_directions": {"[11-20]": [1.0, 0.0, 0.0], "[10-10]": [0.866, -0.5, 0.0]}, "atoms_A": [["Si", 3.648, 3.449, 7.49], ["Si", 5.965, 4.875, 7.49], ["Nb", 1.202, 2.081, 7.564], ["Si", 3.53, 4.826, 9.686], ["Si", 6.083, 3.498, 9.686], ["Nb", 3.605, 2.081, 9.751], ["Si", 7.224, 5.479, 11.914], ["Si", 2.389, 2.846, 11.914], ["Nb", 4.806, 4.162, 11.901], ["Si", 3.544, 3.501, 14.102], ["Si", 6.068, 4.823, 14.102], ["Nb", 1.202, 2.081, 14.112], ["Si", 3.543, 4.82, 16.303], ["Si", 6.069, 3.504, 16.303], ["Nb", 3.605, 2.081, 16.305], ["Si", 7.209, 5.478, 18.497], ["Si", 2.403, 2.846, 18.497], ["Nb", 4.806, 4.162, 18.495], ["Si", 3.546, 3.505, 20.698], ["Si", 6.066, 4.82, 20.698], ["Nb", 1.202, 2.081, 20.688], ["Si", 3.536, 4.833, 22.886], ["Si", 6.076, 3.492, 22.886], ["Nb", 3.605, 2.081, 22.899], ["Si", 7.221, 5.47, 25.114], ["Si", 2.391, 2.854, 25.114], ["Nb", 4.806, 4.162, 25.049], ["Si", 3.643, 3.441, 27.31], ["Si", 5.969, 4.884, 27.31], ["Nb", 1.202, 2.081, 27.236]]}, "run_times": ["r²SCAN relaxation of a bulk crystal, in VASP, 2 runs (9 atoms): 94 to 308 s each on 16 vCPUs (AMD EPYC).", "r²SCAN bands of a bulk crystal, in VASP (9 atoms): 323 s on 32 vCPUs (AMD EPYC).", "PBEsol relaxation of a bulk crystal, in VASP, 2 runs (9 atoms): 70 to 167 s each on 16 vCPUs (AMD EPYC).", "PBEsol bands of a bulk crystal, in VASP (9 atoms): 148 s on 32 vCPUs (AMD EPYC).", "RPBE relaxation of a bulk crystal, in VASP, 2 runs (9 atoms): 39 to 211 s each on 16 vCPUs (AMD EPYC).", "RPBE bands of a bulk crystal, in VASP (9 atoms): 191 s on 32 vCPUs (Intel Xeon).", "PBEsol bands with spin–orbit coupling of a bulk crystal, in VASP (9 atoms): 907 s on 32 vCPUs (AMD EPYC).", "PBEsol relaxation of a film, in VASP, 2 runs (30 atoms): 883 to 1,246 s each on 32 vCPUs (AMD EPYC, Intel Xeon).", "r²SCAN relaxation of a film, in VASP (30 atoms): 1,826 s on 32 vCPUs (Intel Xeon).", "r²SCAN single point of a film, in VASP, 2 runs (30 atoms): 10,705 to 11,691 s each on 32 vCPUs (AMD EPYC, Intel Xeon).", "r²SCAN bands of a film, in VASP (30 atoms): 5,715 s on 32 vCPUs (AMD EPYC).", "r²SCAN single point of a bulk crystal, in VASP (9 atoms): 64 s on 16 vCPUs (AMD EPYC).", "PBEsol bands of a film, in VASP (30 atoms): 2,540 s on 32 vCPUs (Intel Xeon).", "PBEsol single point of a bulk crystal, in VASP (9 atoms): 87 s on 16 vCPUs (AMD EPYC).", "RPBE bands of a film, in VASP (30 atoms): 1,530 s on 32 vCPUs (AMD EPYC).", "RPBE single point of a bulk crystal, in VASP (9 atoms): 63 s on 16 vCPUs (AMD EPYC).", "PBEsol bands with spin–orbit coupling of a film, in VASP (30 atoms): 4,766 s on 32 vCPUs (AMD EPYC)."]}